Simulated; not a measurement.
{"what": "the O 1s and Si 2p XPS lines at a defect", "defect": "a dangling bond on Si, backed by three O", "passivant": "OH", "place": "4.3 Å into the amorphous SiO₂ from interface 2, Si(110) under SiO₂", "stack": "SiO₂ on Si(110)", "series": ["XPS lines: one dangling bond's passivants (at H127, a dangling bond on Si, backed by three O) in a stack of SiO₂ on Si(110), by the passivant", "XPS lines: OH on the dangling bonds in a stack of SiO₂ on Si(110)", "XPS lines: OH, at the dangling bond that H127 leaves in a stack of SiO₂ on Si(110), and in stacks of the same bonding, by the channel's share of Ge"], "model": "The clean cell has 231 atoms and is 10.9 × 11.5 Å in the plane. It repeats 19 Å of Si and 12 Å of amorphous SiO₂, with no vacuum. In the plane the Si has r²SCAN's lattice constant (a = 5.444 Å). The film is one small, fully bonded network of about 2.3 g/cm³, which stands in for the glass. The channel's atoms with one, two and three bonds to O number 10, 1 and 0 at interface 1, and 10, 0 and 0 at interface 2. The cell is one of 48 networks that were annealed by switching bonds under a model of springs, with six H atoms on chosen sorts of site. The learned potential PET-MAD relaxed the lowest, and r²SCAN chose among eight for a low energy, a clean gap, a small field in the channel and a usual density. The cell was aged until 47 anneals and pushes with PET-MAD proposed nothing that r²SCAN put 0.01 eV lower. r²SCAN then relaxed its atoms and its period. A real interface has many local structures, and this is only one.", "method": "XPS binding energies by ΔSCF in VASP 6.6.1, with plane waves to 420 eV and PAW potentials, in the screened hybrid HSE06, the meta-GGA r²SCAN and the GGA PBEsol, each self-consistent. A binding energy is the total energy with one core electron taken from one atom, less the ground state's, with the atoms held. The valence electrons relax about the hole. The hole is spherical and has no spin, and the other core electrons are frozen, so there are no multiplets, spin–orbit splittings, satellites or widths. The structures were relaxed beforehand in our DFT code's HSE06. The runs have the one k-point (¼, ¼, ¼). The electron leaves the cell, and the hole's periodic images are removed by this study's own solution of Komsa and Pasquarello's model, with the layers' calculated optical permittivities. That leaves a lone hole at its nearest interface, with the thick layer on each side going on for ever, and with any layer of under 8.5 Å between them as it is. No layer has free carriers. The defect has the lowest form that a search found near its site, from starts that were built by rule or proposed by learned potentials. It's named as it was built, and its bonds show what it became. Only a few of the added and near atoms have a hole. Most near ones were picked for a bond to an added atom or for the largest change of their potential in our DFT code, so they aren't typical. Each charge has the spin that a search for lower electronic states found in our DFT code, and keeps it with the hole. Of the charges that stayed at the defect, those given are up to three that HSE06 has lowest as the Fermi level crosses the gap of Si, with the one at its top, and the neutral one of a bare O vacancy. None under −4 was tried, and those over +4 only for some impurities and added protons. The defect's own images are removed by that model too, with static permittivities, and its cell is lined up with the clean stack at the far atoms. The PAW files are H, O and Si_GW. VASP's warning from BRMIX comes once, as a charged cell's run starts from neutral atoms' densities, and is harmless there. Where mixing didn't settle, a run went on by direct minimisation, and any error from FEXCP is that first try's.", "known_errors": "Against measurements, this study's HSE06 values (r²SCAN's at metals) were off on average by 0.32 eV (28.4%) in 55 shifts of atoms at interfaces or defects (with the right sign in 50 of the 51 of 0.3 eV or more), 0.33 eV (12.1%) in 16 shifts between layers (with the right sign in 16 of the 16 of 0.3 eV or more) and 0.42 eV (42% of a typical shift of 1 eV) in 38 lines counted from another element's or from a metal's Fermi level. Our marks are 25% with nine right signs in ten for each of the first two groups, and 0.5 eV for the third. By those, the first misses. Without GeO₂'s values, whose miss led us to change Ge's PAW file, the first group was 0.29 eV (26.6%) off, and the first misses. 49 more measured values have no calculated one. A measured peak's assignment to a bonding is itself often inferred, and some were measured on another shell, as Ga's and Ge's 3d. Of the shifts in the first two groups, O's 12 were 0.50 eV (32.1%) off; Si's 36 were 0.20 eV (10.8%) off. As a test of the frozen core, HSE06's shifts between gas molecules were set against all-electron ΔSCF in PySCF: O 1s was, on average over 15 shifts, 0.02 eV (1%) off; Si 2p was, on average over 5 shifts, 0.26 eV (12%) too large. In r²SCAN, a cell of twice the area moved six shifts in three clean stacks by up to 0.04 eV (4% of a shift of 1 eV), and a 4 × 4 mesh of k-points by up to 0.01. A shift between two layers includes this model's interface dipole. Its error can only be judged from the band offsets, which have the functional's own error too. In our DFT code's HSE06 its barrier for holes from Si into amorphous SiO₂, as a mean over its interfaces, is 0.91 eV (20%) under the median of 4 laboratories' measurements. Over this study's defects the size checks average 0.02, 0.03 and 0.07 eV at charges 0, ±1 and ±2 (about 9, 3 and 6% of the initial-state changes), though far-reaching forms have none. At ±3 and ±4, where few have one, the correction for the defect's images averages 0.4 eV (25%). No higher charge has one, so those are the least sure. ", "conventions": "A shift is positive where the binding energy is higher, and counts from a layer's mean line in the clean stack: O 1s from that of the amorphous SiO₂ and Si 2p from that of the Si. A mean line is that of the layer's regular inner atoms, with their mean initial state and the mean screening of up to three of them. A shift's initial-state part is that of the core's Kohn–Sham level in the ground state, and its final-state part is the rest, which comes from how the hole is screened. Each binding energy is calculated as a difference from the same line in a gas, and put on an absolute scale by the measured O 1s at 539.9 eV in H₂O (as given in Huang, J. Chem. Theory Comput., 20, 7990, 2024) and Si 2p at 107.3 eV in SiH₄ (as given in Ozaki, arXiv:1607.05544, 2016). A shift uses no measured value. The valence edge of Si is its bulk's, at the layer's middle in the clean stack, in each functional's own bands, and a crystal's includes spin–orbit coupling. Its distance from this cell's last filled level is our DFT code's, with r²SCAN's for PBEsol. A measurement from the Fermi level is higher by that level's height over the edge. An IAO charge is an atom's charge in our DFT code's intrinsic atomic orbitals, in HSE06, without the hole. Atoms keep their numbers in the clean stack. A depth counts from the plane that divides two layers, which an interface's own atoms can lie on either side of. Both interfaces are Si(110) under SiO₂. Added atoms follow the last. A change is an atom's binding energy with the defect, less its own in the clean stack. Places in Å count from the defect's centre, with z across the layers.", "mean_lines_of_the_clean_stack": [{"line": "Si 2p", "layer": "Si", "inner_atoms": 72, "of_which_a_hole_counts_in_the_mean": 1, "shift_eV": "the zero", "Si 2p binding energy from the valence edge of Si, eV": {"HSE06": 99.14, "r²SCAN": 99.28, "PBEsol": 99.59}, "standard_deviation_of_their_initial_state_shifts_in_PBEsol_eV": 0.04, "slope_of_the_layer's_initial_state_shifts_along_z_in_PBEsol_eV_per_nm": 0.02, "part of the line that is screening by the other layers, in the continuum model, eV": 0.02}, {"line": "Si 2p", "layer": "amorphous SiO₂", "inner_atoms": 17, "of_which_a_hole_counts_in_the_mean": 3, "shift_eV": {"HSE06": 3.9, "r²SCAN": 4.02, "PBEsol": 3.65}, "Si 2p binding energy from the valence edge of Si, eV": {"HSE06": 103.04, "r²SCAN": 103.3, "PBEsol": 103.24}, "standard_deviation_of_their_initial_state_shifts_in_PBEsol_eV": 0.13, "slope_of_the_layer's_initial_state_shifts_along_z_in_PBEsol_eV_per_nm": 0.04, "part of the line that is screening by the other layers, in the continuum model, eV": -0.26}, {"line": "O 1s", "layer": "amorphous SiO₂", "inner_atoms": 34, "of_which_a_hole_counts_in_the_mean": 3, "shift_eV": "the zero", "O 1s binding energy from the valence edge of Si, eV": {"HSE06": 532.06, "r²SCAN": 532.38, "PBEsol": 532.55}, "standard_deviation_of_their_initial_state_shifts_in_PBEsol_eV": 0.11, "slope_of_the_layer's_initial_state_shifts_along_z_in_PBEsol_eV_per_nm": 0.04, "part of the line that is screening by the other layers, in the continuum model, eV": -0.22}], "the_same_atoms_in_the_clean_stack": [{"atom": "Si126", "place": "4.3 Å into the amorphous SiO₂ from interface 2", "bonds_angstrom": {"H127": 1.462, "O208": 1.598, "O172": 1.614, "O204": 1.63}, "iao_charge": 1.58, "Si 2p shift, eV": {"HSE06": 3.1, "r²SCAN": 3.22, "PBEsol": 2.89}, "parts_of_PBEsol's_shift_eV": {"initial_state": 0.63, "final_state": 2.26}}, {"atom": "O164", "place": "3.6 Å into the amorphous SiO₂ from interface 2", "bonds_angstrom": {"Si145": 1.62, "Si149": 1.624}, "bond_angles_degrees": [124], "iao_charge": -0.92, "O 1s shift, eV": {"HSE06": -0.21, "r²SCAN": -0.23, "PBEsol": -0.22}, "parts_of_PBEsol's_shift_eV": {"initial_state": -0.06, "final_state": -0.16}}], "with_the_defect": [{"charge": "0", "net_spin_moment_mu_B": 0, "Fermi levels at which our DFT code's HSE06 has it lowest of the charges that stayed at the defect, in eV over the valence edge of Si where that layer comes nearest, in a gap of 1.13 eV": [0.0, 1.13], "place": "4.5 Å into the amorphous SiO₂ from interface 2", "new_bonds_angstrom": {"Si126–O232": 1.6, "O232–H233": 0.97}, "atoms_with_a_hole": [{"atom": "O232", "which": "added", "place": "4.8 Å into the amorphous SiO₂ from interface 2", "bonds_angstrom": {"H233": 0.966, "Si126": 1.601}, "bond_angles_degrees": [120], "iao_charge": -0.86, "O 1s shift, eV": {"HSE06": -0.38, "r²SCAN": -0.38, "PBEsol": -0.43}, "parts_of_PBEsol's_shift_eV": {"initial_state": -0.69, "final_state": 0.26}}, {"atom": "Si126", "which": "bonded to the added O", "place": "4.3 Å into the amorphous SiO₂ from interface 2", "bonds_angstrom": {"O208": 1.593, "O232": 1.601, "O172": 1.614, "O204": 1.627}, "iao_charge": 1.84, "Si 2p shift, eV": {"HSE06": 3.36, "r²SCAN": 3.48, "PBEsol": 3.11}, "parts_of_PBEsol's_shift_eV": {"initial_state": 0.76, "final_state": 2.35}, "change_eV": {"HSE06": 0.26, "r²SCAN": 0.26, "PBEsol": 0.22}, "parts_of_PBEsol's_change_eV": {"initial_state": 0.13, "final_state": 0.09}}, {"atom": "O164", "which": "2.7 Å from the defect's centre", "place": "3.6 Å into the amorphous SiO₂ from interface 2", "bonds_angstrom": {"Si145": 1.635, "Si149": 1.639}, "bond_angles_degrees": [124], "iao_charge": -0.91, "O 1s shift, eV": {"HSE06": 0.14, "r²SCAN": 0.13, "PBEsol": 0.15}, "parts_of_PBEsol's_shift_eV": {"initial_state": 0.37, "final_state": -0.22}, "change_eV": {"HSE06": 0.36, "r²SCAN": 0.36, "PBEsol": 0.37}, "parts_of_PBEsol's_change_eV": {"initial_state": 0.43, "final_state": -0.06}}], "near_atoms_angstrom": {"O232": [-0.22, 0.26, -0.32], "H233": [0.29, 0.98, 0.09], "Si126": [-0.07, -1.24, 0.23], "O172": [0.66, -1.26, 1.67], "O204": [0.75, -2.18, -0.81], "O208": [-1.51, -1.89, 0.41], "O164": [1.27, 2.24, 0.9], "O194": [0.14, -1.0, -3.03], "Si139": [0.38, -2.42, -2.36], "O218": [-0.91, 2.3, 2.35], "Si143": [2.09, -1.33, 2.35], "O212": [3.03, -0.11, 1.83], "O206": [-1.53, 2.73, -1.73], "Si145": [0.61, 2.82, 2.28], "O190": [2.15, 0.69, -2.97], "Si132": [0.82, 0.25, -3.76], "Si149": [2.61, 2.88, 0.21], "O201": [3.23, 1.97, -0.97], "Si147": [-2.77, -2.85, 0.52], "O180": [-0.27, 1.43, -3.76], "O210": [-1.02, -3.23, -2.5]}, "PBEsol's initial-state changes of the near atoms' lines, with no hole, eV": {"Si126 2p": 0.13, "O172 1s": -0.04, "O204 1s": -0.12, "O208 1s": -0.12, "O164 1s": 0.43, "O194 1s": -0.16, "Si139 2p": -0.1, "O218 1s": 0.1, "Si143 2p": -0.01, "O212 1s": 0.03, "O206 1s": -0.09, "Si145 2p": 0.17, "O190 1s": -0.04, "Si132 2p": -0.08, "Si149 2p": 0.18, "O201 1s": 0.09, "Si147 2p": -0.06, "O180 1s": -0.08, "O210 1s": -0.07}}], "agreement_of_the_functionals_on_the_changes": {"margin": 0.1, "all methods": {"on_each_atom's_sign": {"agree": 2, "disagree": 0}, "on_each_pair's_order": {"agree": 0, "disagree": 0, "too_close_to_tell": 1}}, "r²SCAN against HSE06": {"on_each_atom's_sign": {"agree": 2, "disagree": 0}, "on_each_pair's_order": {"agree": 0, "disagree": 0, "too_close_to_tell": 1}, "mean_difference": 0.0, "mean_absolute_difference_as_percent_of_the_mean_size": 0.0, "mean_absolute_difference_in_changes_between_atoms_as_percent_of_their_mean_size": null}, "PBEsol against HSE06": {"on_each_atom's_sign": {"agree": 2, "disagree": 0}, "on_each_pair's_order": {"agree": 0, "disagree": 0, "too_close_to_tell": 1}, "mean_difference": -0.015, "mean_absolute_difference_as_percent_of_the_mean_size": 8.1, "mean_absolute_difference_in_changes_between_atoms_as_percent_of_their_mean_size": null}}, "median minutes for one hole on 32 CPUs, with each functional starting from the last one's orbitals": {"PBEsol": 3.0, "r²SCAN": 3.6, "HSE06": 12.8}, "run_times": ["single points of the ground state in VASP, in PBEsol, then r²SCAN, then HSE06, 2 runs (231 to 232 atoms): 1,434 to 1,724 s each on 32 vCPUs (AMD EPYC).", "single points with a core hole in VASP, in PBEsol, then r²SCAN, then HSE06, 12 runs (231 to 232 atoms): 803 to 1,620 s each on 32 vCPUs (AMD EPYC, Intel Xeon)."]}